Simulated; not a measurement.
{"formula": "Cs2HgSn3Se8", "space_group": "P2_12_12_1", "property": "relaxed structure and ground state", "method": {"name": "LDA", "program": "dft", "in_general": "The crystal is relaxed with density functional theory in a plane-wave PAW code, using LDA, the local density approximation, with spin. DFT starts from a learned potential's guess (PET-MAD or PET-OMat) where that lies near the starting structure, and from the starting structure too where the guess goes far. A few collinear magnetic orders are tried wherever a moment survives, and the relaxation keeps the starting symmetry unless such an order lowers it. All this is at 0 K, for perfectly ordered crystals, without zero-point energy, spin–orbit coupling, a Hubbard U or long-range dispersion forces.", "caveats": ["Its PAW files were made for PBE, and in tests two programs' LDA formation energies typically differed by 0.01 eV per atom, and by 0.02 in oxides."]}, "structure": {"cell": {"a": 7.795, "b": 12.151, "c": 18.151}, "sites": [["Cs", "4a", 0.2318, 0.1821, 0.1593], ["Cs", "4a", 0.2473, 0.1146, 0.5474], ["Hg", "4a", 0.0144, 0.9967, 0.3445], ["Sn", "4a", 0.0052, 0.4819, 0.6536], ["Sn", "4a", 0.2309, 0.4162, 0.9832], ["Sn", "4a", 0.2433, 0.434, 0.3252], ["Se", "4a", 0.012, 0.1268, 0.9502], ["Se", "4a", 0.022, 0.1194, 0.7382], ["Se", "4a", 0.0339, 0.869, 0.2266], ["Se", "4a", 0.0434, 0.8602, 0.4565], ["Se", "4a", 0.2367, 0.6381, 0.163], ["Se", "4a", 0.2331, 0.625, 0.9607], ["Se", "4a", 0.2429, 0.8527, 0.8518], ["Se", "4a", 0.2513, 0.6432, 0.3482]], "relaxed_in": "LDA", "starting_structure": "a measured one from the Crystallography Open Database", "before_relaxation": {"space_group": "P2_12_12_1", "cell": {"a": 7.92, "b": 12.666, "c": 18.538}, "sites": [["Cs", "4a", 0.2402, 0.1832, 0.1584], ["Cs", "4a", 0.2488, 0.1242, 0.5498], ["Hg", "4a", 0.0189, 0.9973, 0.3472], ["Sn", "4a", 0.01, 0.4798, 0.6531], ["Sn", "4a", 0.2326, 0.4255, 0.9847], ["Sn", "4a", 0.2382, 0.4464, 0.3223], ["Se", "4a", 0.0059, 0.1164, 0.9496], ["Se", "4a", 0.0127, 0.1059, 0.7381], ["Se", "4a", 0.027, 0.8781, 0.2291], ["Se", "4a", 0.0354, 0.8682, 0.4592], ["Se", "4a", 0.2345, 0.6315, 0.1593], ["Se", "4a", 0.2362, 0.6218, 0.9526], ["Se", "4a", 0.2376, 0.8602, 0.8518], ["Se", "4a", 0.2431, 0.6429, 0.3557]]}}, "values": {"volume_Å3_per_atom": 30.7, "density_g_per_cm3": 5.62, "formation_energy_eV_per_atom": -0.573, "band_gap_eV": 0.75, "least_direct_gap_eV": 0.76, "magnetic_order": "none"}, "measured": ["Measured at an unlisted temperature: a = 7.920 Å, b = 12.666 Å and c = 18.538 Å (Morris et al., Chemistry of Materials, 2013; COD 4001815). The relaxed volume is 7.5% smaller. In the measured cell, the relaxed fractional coordinates put every atom within 0.19 Å of its measured place."], "notes_on_the_results": {"notes": ["Relaxed Cs₂HgSn₃Se₈: space group P2_12_12_1, 56 atoms in the primitive cell, 30.70 Å³ per atom, 5.62 g/cm³", "Neighbours: Cs1 has 11 Se at 3.52 to 4.38 Å, 1 Cs at 4.14 Å, 2 Hg at 4.28 and 4.39 Å and 2 Sn at 4.28 and 4.29 Å [1 more Se at 4.90 Å]. Cs2 has 9 Se at 3.54 to 4.05 Å. Hg has 4 Se at 2.61 to 2.65 Å [HgSe₄ tetrahedron, angles 95 to 121°]. Sn1, Sn2 and Sn3 have 4 Se at 2.49 to 2.59 Å [SnSe₄ tetrahedron, angles 96 to 119°]. Se1 and Se6 have 2 Sn at 2.56 to 2.58 Å (83 to 99° apart) and 3 Cs at 3.54 to 4.22 Å. Se2 has 2 Sn at 2.54 and 2.59 Å (96° apart) and 3 Cs (1 at 3.79, 1 at 3.88 and 1 at 4.38 Å). Se3 has 1 Sn at 2.49 Å, 1 Hg at 2.65 Å (Sn–Se–Hg 94°) and 3 Cs (1 at 3.68, 1 at 3.71 and 1 at 4.28 Å). Se4 has 1 Sn at 2.50 Å, 1 Hg at 2.63 Å (Sn–Se–Hg 95°) and 3 Cs (1 at 3.70, 1 at 3.85 and 1 at 4.11 Å). Se5 has 1 Sn at 2.49 Å, 1 Hg at 2.61 Å (Sn–Se–Hg 103°) and 1 Cs at 3.67 Å. Se7 has 1 Sn at 2.49 Å, 1 Hg at 2.64 Å (Sn–Se–Hg 97°) and 2 Cs at 3.52 and 3.57 Å. Se8 has 2 Sn at 2.56 and 2.58 Å (83° apart) and 2 Cs at 3.80 and 4.06 Å. The shortest Sn–Sn distance is 3.40 Å and Hg–Sn 3.76 Å.", "Formation energy: −0.573 eV per atom, from bcc Cs (space group Im-3m), solid Hg (space group R-3m), white Sn (space group I4_1/amd; LDA puts this form 18 meV per atom lower than grey Sn) and trigonal Se (space group P3_121).", "Magnetism: no moments survive from a start with parallel spins.", "Band gap (LDA): 0.75 eV, indirect, from a point near k = (0.29, 0.27, 0) to Γ. At their nearest, the two edges' k-points lie 0.27 Å⁻¹ apart. The least direct gap is 0.76 eV, at Γ. Here k is in the reciprocal axes of the conventional cell."]}, "run_times": {"this_calculation": ["The learned potential PET-MAD, first guess at the structure, which DFT may not use (56 atoms): 12 s on 4 vCPUs (AMD EPYC).", "LDA single point, 3 runs (56 atoms): from 38 s (6 k-points, spin-polarised) to 58 s (32 k-points) on 16 vCPUs (AMD EPYC), summing to 2.4 min.", "LDA relaxation, 2 runs (56 atoms): 63 s (6 k-points, 8 steps) and 80 s (12 k-points, 7 steps) on 16 vCPUs (AMD EPYC).", "LDA single point with band energies, 3 runs (56 atoms, 16 k-points): from 80 s (bands at 18 k-points) to 4.3 min (bands at 81 k-points) on 16 vCPUs (AMD EPYC), summing to 7.9 min.", "Together these used 3.4 vCPU-hours."]}}